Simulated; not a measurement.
{"formula": "La2Pt4ZnSi3", "space_group": "P-4m2", "property": "Bader charges", "method": {"name": "r²SCAN, with Bader's analysis of the density", "program": "our DFT code", "known_error": "In our tests on over 100 crystals, our DFT code's and VASP's mean charges of an element differed by 0.01 e in the median, and by about 0.3 e at most, in perchlorates, where our DFT code's match a calculation with all the electrons."}, "notes": ["Sites are numbered by element in the order of the structure's list, and are given only where an element's atoms differ by 0.05 e or more.", "A Bader charge is not an oxidation state: in a salt it's usually smaller, and in an alloy it also counts how the atoms share the space.", "Our own script averages the atoms' charges, and gives any maximum of the density on a bond between two like atoms of a non-metal or metalloid to those atoms.", "Electrons between the atoms, as in an electride, count as an atom's unless the density has a maximum there.", "The values leave out spin–orbit coupling."], "structure": {"cell": {"a": 4.304, "c": 9.98}, "sites": [["La", "2g", 0, 0.5, 0.2548], ["Pt", "1a", 0, 0, 0], ["Pt", "1b", 0.5, 0.5, 0], ["Pt", "2g", 0, 0.5, 0.6305], ["Zn", "1c", 0.5, 0.5, 0.5], ["Si", "1d", 0, 0, 0.5], ["Si", "2g", 0, 0.5, 0.8735]], "relaxed_in": "r²SCAN", "starting_structure": "a calculated one from the Alexandria database"}, "values": {"mean_charges_e": {"La": 1.65, "Pt": -1.42, "Zn": 0.39, "Si": 0.66}, "charges_of_unlike_sites_e": {"Pt1": -1.22, "Pt2": -1.25, "Pt3": -1.61, "Si1": 0.43, "Si2": 0.78}, "mean_basin_volumes_Å3": {"La": 20.2, "Pt": 23.2, "Zn": 12.4, "Si": 13.0}}, "ground_state": {"method": "r²SCAN", "program": "our DFT code", "energy_above_hull_meV_per_atom": 0, "magnetic_order": "none"}, "run_times": {"this_property": ["Our DFT code, r²SCAN single point with Bader charges (10 atoms, 486 k-points): 45 s on 4 vCPUs (AMD EPYC)."]}}